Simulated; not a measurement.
{"material": "amorphous In₇₁Ga₂₉ oxide", "nominal_atomic_percent": {"Ga": 11.6, "In": 28.4, "O": 60.0}, "how_its_cells_were_made": "The learned potential PET-MAD-S 1.6 cooled 6 melts of about 100 atoms (starting temperature 3300 to 4000 K) at 73 to 220 K/ps, with its pressure corrected to DFT's, to 45% of their starting temperature, and then to 300 K in a few ps. VASP, in r²SCAN+rVV10 without spin, then relaxed each glass's atoms and volume at 0 K. Springs kept the hot anions from pairing. So fast a quench leaves more disorder than a real glass has, and the composition may really crystallise or unmix.", "cell": "Number 5 of 6. One cell's values scatter about the glass's.", "atoms_in_the_cell": {"Ga": 12, "In": 28, "O": 60}, "structure": {"method": "A learned potential's quench, last relaxed in r²SCAN+rVV10 by our DFT code.", "cubic_cell_side_angstrom": 10.92, "positions_angstrom": {"Ga": [[2.27, 5.2, 6.0], [5.25, 0.77, 2.96], [8.71, 0.07, 10.53], [3.28, 9.23, 9.05], [6.54, 8.94, 1.62], [7.68, 2.13, 4.75], [3.26, 2.52, 1.47], [9.43, 5.55, 0.93], [6.22, 9.52, 8.73], [4.89, 7.15, 6.9], [4.6, 3.06, 9.74], [9.07, 7.41, 3.31]], "In": [[2.08, 1.47, 7.98], [6.26, 6.82, 4.08], [8.01, 3.51, 10.08], [7.19, 4.09, 2.34], [0.96, 0.3, 0.09], [4.4, 5.78, 1.4], [6.83, 9.79, 5.22], [8.1, 7.23, 6.87], [6.36, 6.22, 10.04], [6.89, 4.11, 6.94], [4.95, 1.22, 6.61], [3.48, 8.87, 2.08], [0.9, 3.62, 10.46], [10.39, 2.69, 2.36], [4.46, 3.52, 4.12], [9.3, 10.63, 2.67], [3.52, 9.65, 5.55], [1.08, 7.73, 0.27], [9.83, 1.97, 7.94], [0.28, 9.27, 8.24], [1.48, 5.3, 2.83], [2.8, 5.96, 9.17], [8.85, 8.14, 10.25], [1.47, 2.02, 4.95], [10.09, 10.34, 5.5], [1.03, 7.88, 4.5], [9.85, 4.89, 5.07], [10.34, 5.58, 8.34]], "O": [[4.09, 2.04, 8.28], [1.97, 9.58, 0.84], [10.71, 6.38, 3.68], [7.94, 10.24, 1.17], [8.22, 0.36, 4.44], [5.17, 0.05, 4.7], [3.67, 1.76, 3.14], [0.7, 1.77, 9.54], [0.85, 5.69, 9.87], [10.88, 0.86, 4.02], [5.16, 10.2, 1.94], [1.98, 10.52, 8.91], [2.99, 3.99, 9.94], [2.5, 9.21, 3.85], [1.9, 7.96, 9.27], [0.69, 2.5, 6.83], [2.45, 6.27, 4.5], [8.7, 3.47, 3.89], [8.27, 6.02, 2.28], [2.88, 0.69, 6.1], [3.74, 8.62, 7.34], [4.81, 9.62, 9.86], [0.54, 3.67, 3.91], [6.07, 4.68, 0.61], [6.2, 3.97, 8.96], [7.91, 9.76, 9.32], [1.49, 2.16, 1.17], [6.49, 2.15, 3.11], [7.0, 7.84, 0.24], [8.49, 9.08, 6.14], [10.35, 9.84, 10.26], [0.13, 4.59, 1.31], [8.28, 2.51, 6.52], [6.05, 10.5, 7.17], [8.76, 3.56, 1.08], [8.5, 5.73, 10.13], [2.93, 3.55, 5.47], [6.36, 7.58, 8.19], [10.15, 8.97, 3.6], [5.61, 5.02, 3.36], [4.62, 2.11, 0.37], [10.03, 0.95, 1.17], [9.95, 3.71, 9.16], [3.25, 4.24, 2.25], [4.34, 6.59, 10.35], [7.41, 8.58, 3.29], [6.07, 5.86, 6.16], [8.71, 5.21, 7.04], [8.33, 6.55, 4.83], [8.34, 1.55, 9.54], [10.31, 0.06, 7.43], [9.77, 7.62, 8.36], [5.88, 2.79, 5.59], [5.13, 7.56, 2.28], [5.28, 8.21, 5.32], [2.4, 6.88, 1.64], [10.08, 7.36, 0.87], [0.8, 9.04, 6.17], [0.5, 5.47, 6.49], [3.5, 5.86, 7.25]]}}, "density": {"method": "The volume that VASP's r²SCAN+rVV10 gave after the learned potential's quench.", "known_error": "It was 4% from the measured density (root mean square) in 45 oxide glasses and dense films.", "g_per_cm3": 6.39}, "thermal_conductivity": {"method": "Calculated by the harmonic theory of Allen and Feldman, in r²SCAN+rVV10 without spin, by our plane-wave PAW DFT code. That relaxed the cell's atoms again at its volume, to 0.003 eV/Å, and found its force constants by perturbation theory, at 500 eV and Γ. They were interpolated to 4×4×4 wavevectors, with the long-ranged forces of the Born charges. A mode's diffusivity sums its couplings to the others by the heat flux, and we gave that sum's delta function a Gaussian's standard deviation of 1 meV, which is four spacings of the lower half of the modes. The modes have Bose–Einstein statistics, and the structure is frozen at every temperature. Anharmonicity, the long free paths of sound waves, any electrons' heat and a film's interfaces are left out.", "known_error": "It usually reads low, and it failed its check on films. For about 55 bulk oxide glasses at room temperature, it gave a median 0.8 of the measured value, and 0.65 to 1.1 for eight in ten. About a quarter of those were measured as diffusivities, which we multiplied by our own heat capacities. For 19 oxide and nitride films the median was 0.8 too, but that range was 0.5 to 1.6, and it predicted the changes between one laboratory's films no better than assuming none. In–Zn and In–Ga–Zn oxides read 0.45 to 0.75, and no oxide of Hf or Zr could be checked. Other temperatures are nearly unchecked, and the cold values can be much lower still, as Si₃N₄'s was at 100 K.", "at_300_k_w_per_m_k": 0.763, "along_x_y_and_z_at_300_k_w_per_m_k": [0.775, 0.794, 0.72], "by_temperature_w_per_m_k": {"100 K": 0.428, "150 K": 0.561, "200 K": 0.654, "250 K": 0.719, "300 K": 0.763, "400 K": 0.817, "500 K": 0.846, "600 K": 0.864}}, "dielectric_response": {"method": "Perturbation theory in r²SCAN+rVV10 by our DFT code, on a shifted 2×2×2 mesh, with the ions' part from the harmonic modes at Γ. One soft mode can dominate that part in a cell.", "known_error": "These weren't themselves checked against measurements. In 356 oxide cells both constants were a median 2% above those of a method in VASP, whose static constant erred by about 25% against measured oxides. That one was 1.6 to 1.8 times too high for five of nine films with much La or Zr, and only 0.4 to 0.6 of the four highest measured constants, those of Nb₂O₅, SrTa₂O₆, LaLuO₃ and a bismuth borate.", "electronic_dielectric_constant": 4.21, "static_dielectric_constant": 14.3, "mean_born_charges_e": {"Ga": 2.97, "In": 3.23, "O": -2.1}}, "notes_on_the_results": {"remarks": ["1 of the 6 melts showed Bragg peaks at first, and ended amorphous only when cooled again, faster."]}, "run_times": ["r²SCAN+rVV10 relaxation, perturbation theory with a field and Allen–Feldman sums in our DFT code (100 atoms): 684 s on 16 vCPUs (AMD EPYC)."]}